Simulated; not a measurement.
{"formula": "MgAu4Zn5", "space_group": "C2/m", "property": "optical response and colour of a metal", "method": {"name": "r²SCAN", "program": "dft", "known_error": "In our tests on 21 metals, its reflectance near 633 nm missed the measured one by 4 percentage points in the median, but by 19 to 28 in copper, TiN and AuAl₂, and in an earlier test by 38 in VN."}, "notes": ["The spectrum is that of independent particles, without local fields or spin–orbit coupling. The free electrons' damping isn't calculated, but taken as 0.1 eV. The transitions between bands are smeared by 0.1 eV, and their lifetimes, which would smooth peaks and dips, are left out.", "A reflectance is a flat surface's at normal incidence, and the colour is that of its mirror reflection in daylight. They and ε are means over polarisations. The film is free-standing and has that mean ε, and the sunlight is AM1.5G. The sphere is far smaller than the wavelength, and a value for a range is a mean over photon energy.", "r²SCAN puts the filled d bands of Au too high, so any transitions from them begin too low, in a true metal by some tenths of an eV.", "The lowest plasmon is taken as the first energy at which ε₁ rises through zero with an ε₂ under 2, or under 5 if that zero is sharp. The strongest peak of energy loss can lie far higher. Over 8 eV ε₁ often grazes zero, so the plasmon can be many eV wide, and another zero could have counted. Its energy hasn't been tested against measurement."], "structure": {"cell": {"a": 13.349, "b": 4.42, "c": 5.583, "beta": 104.25}, "sites": [["Mg", "2a", 0, 0, 0], ["Au", "4i", 0.2035, 0, 0.3304], ["Au", "4i", 0.4043, 0, 0.1926], ["Zn", "2c", 0, 0, 0.5], ["Zn", "4i", 0.2124, 0, 0.8413], ["Zn", "4i", 0.3983, 0, 0.6747]], "relaxed_in": "r²SCAN", "starting_structure": "a calculated one from the Alexandria database"}, "values": {"unscreened_plasma_energy_of_free_electrons_eV": 7.61, "least_unscreened_plasma_energy_over_polarisations_eV": 7.2, "polarisation_of_plasmon_and_onset": "in the direction in which the crystal conducts best", "lowest_plasmon_eV": 11.71, "interband_onset_eV": null, "reflectance_percent": {"450 nm": 78, "550 nm": 76, "633 nm": 77, "650 nm": 77}, "permittivity_at_633_nm": {"ε1": -21, "ε2": 20}, "interband_ε2": {"0.5 eV": 77, "0.75 eV": 50, "1 eV": 49, "1.25 eV": 39, "1.5 eV": 26, "2 eV": 19, "3 eV": 6.9, "5 eV": 3.3}, "plasmonic_quality_−ε1/ε2_at_633_nm": 1.1, "colour_CIELAB": {"L*": 90, "a*": 1, "b*": -1, "C*": 1}, "sunlight_absorbed_by_an_opaque_piece_percent": 19, "daylight_through_a_10_nm_film_percent": 19, "width_of_hyperbolic_range_eV": 0.0, "absorption_of_a_small_sphere_in_water_um2_per_um3": {"400 to 700 nm": 10, "700 to 1350 nm": 2.2}, "mean_interband_ε2_from_800_to_2500_nm": 45}, "ground_state": {"method": "r²SCAN", "program": "dft", "energy_above_hull_meV_per_atom": 29, "magnetic_order": "none"}, "notes_on_the_results": {"notes": ["The free electrons' plasma energy is 7.61 eV (8.3 along b, 7.3 at 7° from a and 7.2 nearly perpendicular to the ab plane). The plasmon is given for light polarised in the direction in which the crystal conducts best. That polarisation's ε₁ first rises through zero at 7.71 eV, but with an ε₂ of 2.6 that is too damped to count as a plasmon. With such a loss a zero counts only if its width is under a fifth of its energy, and this one's width is more than that energy. The lowest zero that is sharp, or has little loss, is the plasmon at 11.71 eV.", "For light polarised in the direction in which the crystal conducts best, the ε₂ of the transitions between bands is already over 1 at 0.3 eV, the lowest energy that is looked at, so no onset is given. A clear window, in which it stays under 1 just above the plasmon, is looked for only where the plasmon lies under 5 eV.", "At 633 nm, depending on the polarisation, the reflectance runs from 74 to 82%, a contrast of 8 points.", "The absorption of a small sphere of it in water has no strong, clear peak between 0.5 and 5 eV, but rises to 144 μm² per μm³ by 5 eV. The sphere's plasmon needs ε₁ near −3.5 and a small ε₂.", "From 7.72 eV to 8 eV, the highest that is looked at, ε₁ is negative for one polarisation and positive for another. But to count as hyperbolic it has to be larger in size than ε₂ in both, and no such range is 0.05 eV wide. Within that stretch it comes nearest at 7.95 eV, where ε is −0.08 + 2.8i at 5° from a and 0.08 + 2.7i along b."]}, "run_times": {"this_property": ["r²SCAN single point with independent-particle optics (10 atoms, 420 k-points, 210-point k-mesh for the optics, 124 bands, k·p interpolation between the k-points): 51 s on 16 vCPUs (AMD EPYC)."]}}